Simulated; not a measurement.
{"material": "amorphous Zn₇₈Hf₂₂ oxide", "family": "amorphous oxide semiconductors", "design": {"base": "Zn", "second": "Hf", "second_percent": 22, "third": null, "third_percent": 0, "fourth": null, "fourth_percent": 0}, "nominal_atomic_percent": {"Hf": 9.91, "O": 54.95, "Zn": 35.14}, "method": "One cell of this glass, which learned potentials quenched from the melt and DFT then relaxed. One cell's values scatter about the glass's. Springs kept the hot anions from pairing. So fast a quench leaves more disorder than a real glass has, and the composition may really crystallise or unmix. VASP then calculated the cells in r²SCAN+rVV10 at one k-point, without spin. A cell counts as relaxed if no force is over 0.15 eV/Å. A learned potential proposes how the ions follow a strain or a field, and directions in which it slides are pinned. That can leave one cell's modulus a fifth too high. The moduli are Voigt's averages, an upper bound. Neighbours are counted within 1.32 times the cation's usual distance to its three nearest anions, and their means are over the cations. The mean bond length averages each kind of bond's median. The formation energy is from the elements' crystals and molecules, whose runs had their own cutoff and k-meshes, with no correction. The electrons' responses are plain r²SCAN's. ε∞ is from our DFT code, by perturbation theory on a 3×3×3 mesh, with the cells as VASP had relaxed them. The ions' part of κ is VASP's, with Born charges from a finite field at one k-point. The spectrum is VASP's, of independent electrons on a 3×3×3 mesh, with the empty bands raised by HSE06's shift. Tauc's line is fitted where α is 30,000 to 200,000 per cm, and no gap is given where it ends well below the cells' lowest transitions. The index is at 633 nm, from our DFT code's ε∞, with that spectrum's dispersion.", "check_against_measurements": {"summary": "Against measurements on dense films and bulk glasses of oxides and oxynitrides, this method's mean error, and its root-mean-square error in a change, were: density 1% low and 5% (45 cases); Young's modulus 18% low and 21% (29 cases); index 1% high and 3% (34 cases); dielectric constant κ 3% low and 37% (76 cases); Tauc gap 13% low and 23% (31 cases, and 1 with no value). Over amorphous materials of all sorts, they were 1% high and 2% for 50 bond lengths, and 1% high and 13% for 53 coordination numbers. No formation energy or thermal conductivity was compared. Those cases had ε∞ from VASP's finite field at one k-point, so the index and κ with our DFT code's ε∞ haven't been compared with measurements.", "properties": {"density": {"bar": "met", "least_change_taken_as_resolved": "12%"}, "Young's modulus": {"bar": "missed, with an error in a change of 21% (23% among films), against a bar of 11% and 64% for predicting no change", "least_change_taken_as_resolved": "26%"}, "refractive index": {"bar": "missed, with an error in a change of 4.1% among films, against a bar of 3.5% and 19% for predicting no change", "least_change_taken_as_resolved": "7%"}, "dielectric constant κ": {"bar": "missed, with an error in a change of 37% (45% among films), against a bar of 15% and 90% for predicting no change", "least_change_taken_as_resolved": "57%"}, "mean bond length": {"bar": "missed, with an error in a change of 2.7% among films, against a bar of 2% and 22% for predicting no change", "least_change_taken_as_resolved": "4%"}, "mean coordination number": {"bar": "missed, with an error in a change of 13% (15% among films), against a bar of 10% and 69% for predicting no change", "least_change_taken_as_resolved": "17%"}}}, "atoms_in_the_cell": {"Hf": 10, "O": 56, "Zn": 36}, "density_g_per_cm3": 6.547, "youngs_modulus_gpa": 102.061, "mean_coordination": 4.457, "mean_bond_length_angstrom": 2.005, "formation_energy_ev_per_atom": -2.163, "static_dielectric_constant": 14.849, "refractive_index": 2.053, "bulk_modulus_gpa": 88.142, "shear_modulus_gpa": 39.044, "electronic_dielectric_constant": 4.055, "hse06_gap_between_levels_at_gamma_ev": 3.198, "failures": [], "structure_from_the_learned_potential": {"cubic_cell_side_angstrom": 10.891, "positions_angstrom": {"Hf": [[3.957, 9.376, 1.814], [3.653, 4.93, 7.873], [8.475, 8.088, 6.917], [5.08, 4.114, 3.428], [3.204, 7.83, 9.683], [3.889, 0.42, 10.096], [4.493, 1.195, 4.162], [6.977, 2.378, 8.861], [3.498, 6.754, 4.628], [1.426, 5.134, 10.313]], "O": [[5.263, 4.801, 1.481], [5.616, 3.95, 8.103], [1.643, 4.57, 1.329], [6.4, 2.892, 10.818], [7.163, 1.832, 6.912], [1.161, 9.98, 5.577], [8.116, 0.41, 1.675], [0.458, 3.565, 9.49], [1.341, 8.535, 8.619], [0.062, 10.313, 2.738], [8.556, 4.609, 1.988], [0.625, 1.609, 1.187], [1.719, 6.788, 5.473], [3.09, 7.711, 2.812], [7.647, 7.959, 4.994], [2.537, 3.594, 6.937], [4.076, 9.525, 8.942], [8.786, 7.998, 1.451], [4.454, 5.933, 6.259], [9.929, 4.48, 5.092], [3.244, 2.085, 0.069], [9.103, 7.632, 8.86], [8.634, 4.004, 8.258], [0.085, 1.746, 6.892], [3.284, 10.635, 3.303], [5.619, 0.904, 9.113], [8.701, 1.493, 9.412], [2.072, 6.146, 8.471], [4.685, 6.792, 8.695], [10.068, 6.891, 6.436], [4.375, 8.555, 5.446], [7.323, 6.271, 7.048], [3.458, 0.794, 5.9], [9.235, 1.982, 3.875], [1.804, 7.112, 0.113], [6.912, 4.328, 4.704], [4.46, 7.882, 0.402], [5.817, 8.841, 2.532], [10.585, 9.921, 10.459], [7.35, 9.549, 10.459], [3.381, 4.573, 9.868], [1.334, 2.219, 4.12], [0.042, 6.806, 2.893], [3.152, 4.912, 3.838], [4.633, 2.991, 5.152], [6.248, 0.051, 4.694], [10.402, 6.04, 10.634], [2.622, 9.92, 0.28], [5.018, 0.026, 0.875], [7.334, 5.902, 10.315], [8.969, 10.035, 6.654], [5.376, 6.246, 3.664], [3.747, 2.557, 2.799], [6.177, 2.222, 3.029], [6.611, 9.103, 7.391], [2.09, 0.887, 8.905]], "Zn": [[10.631, 2.639, 5.162], [10.245, 8.593, 2.591], [1.916, 2.839, 2.215], [7.168, 10.873, 6.515], [7.973, 7.736, 10.484], [1.417, 0.207, 3.98], [6.124, 8.974, 4.433], [7.595, 1.061, 3.736], [8.844, 10.816, 10.467], [10.053, 2.574, 8.425], [9.609, 6.102, 1.587], [7.371, 9.44, 1.595], [0.945, 10.545, 0.996], [9.924, 1.177, 2.227], [5.169, 7.786, 7.088], [1.819, 6.421, 2.035], [0.011, 6.186, 4.734], [10.784, 7.934, 10.003], [10.604, 10.806, 6.398], [3.027, 9.825, 5.822], [8.563, 3.886, 3.72], [2.597, 3.473, 5.013], [6.367, 1.412, 1.22], [6.377, 5.702, 8.663], [1.395, 2.174, 10.362], [6.051, 9.797, 9.098], [0.989, 7.252, 7.191], [7.126, 4.495, 0.788], [9.096, 5.468, 9.406], [4.409, 3.576, 0.239], [5.155, 6.766, 1.781], [8.933, 5.07, 6.639], [6.176, 3.348, 6.244], [2.176, 1.691, 7.107], [0.977, 10.31, 9.034], [6.782, 6.238, 5.048]]}}, "structure_relaxed_by_dft": {"cubic_cell_side_angstrom": 10.849, "positions_angstrom": {"Hf": [[3.932, 9.342, 1.805], [3.635, 4.908, 7.848], [8.449, 8.068, 6.897], [5.074, 4.104, 3.405], [3.182, 7.81, 9.637], [3.863, 0.427, 10.039], [4.486, 1.196, 4.164], [6.948, 2.381, 8.816], [3.477, 6.745, 4.602], [1.404, 5.121, 10.273]], "O": [[5.272, 4.792, 1.47], [5.582, 3.935, 8.087], [1.623, 4.551, 1.33], [6.371, 2.865, 10.764], [7.155, 1.849, 6.862], [1.188, 9.912, 5.579], [8.088, 0.409, 1.671], [0.437, 3.565, 9.446], [1.332, 8.516, 8.576], [0.064, 10.263, 2.743], [8.573, 4.516, 1.958], [0.624, 1.594, 1.185], [1.705, 6.743, 5.452], [3.058, 7.706, 2.8], [7.687, 7.955, 4.934], [2.483, 3.595, 6.921], [4.031, 9.501, 8.861], [8.735, 7.96, 1.465], [4.414, 5.893, 6.231], [9.885, 4.439, 5.072], [3.222, 2.082, 0.069], [9.068, 7.595, 8.824], [8.576, 3.993, 8.216], [0.092, 1.725, 6.872], [3.283, 10.601, 3.301], [5.588, 0.898, 9.043], [8.667, 1.488, 9.377], [2.049, 6.128, 8.448], [4.661, 6.764, 8.664], [10.017, 6.846, 6.407], [4.371, 8.512, 5.422], [7.258, 6.273, 6.995], [3.471, 0.794, 5.912], [9.224, 1.931, 3.882], [1.768, 7.109, 0.118], [6.894, 4.321, 4.665], [4.447, 7.859, 0.384], [5.782, 8.8, 2.517], [10.527, 9.883, 10.42], [7.298, 9.508, 10.418], [3.369, 4.587, 9.852], [1.357, 2.2, 4.113], [0.028, 6.78, 2.89], [3.143, 4.903, 3.798], [4.602, 2.995, 5.14], [6.213, 0.047, 4.678], [10.349, 6.016, 10.601], [2.612, 9.867, 0.261], [4.997, 0.024, 0.852], [7.31, 5.879, 10.292], [8.928, 10.013, 6.646], [5.361, 6.245, 3.648], [3.763, 2.549, 2.772], [6.173, 2.224, 3.033], [6.582, 9.058, 7.351], [2.064, 0.896, 8.879]], "Zn": [[10.607, 2.617, 5.153], [10.169, 8.559, 2.629], [1.926, 2.825, 2.206], [7.114, 10.84, 6.512], [7.951, 7.708, 10.452], [1.431, 0.184, 3.978], [6.107, 8.93, 4.419], [7.574, 1.04, 3.74], [8.788, 10.774, 10.437], [10.008, 2.559, 8.386], [9.567, 6.06, 1.596], [7.327, 9.407, 1.588], [0.942, 10.486, 0.996], [9.892, 1.173, 2.214], [5.183, 7.702, 7.032], [1.806, 6.402, 2.031], [0.002, 6.142, 4.714], [10.763, 7.904, 9.987], [10.577, 10.744, 6.368], [3.054, 9.787, 5.89], [8.534, 3.823, 3.699], [2.583, 3.498, 5.003], [6.335, 1.404, 1.224], [6.348, 5.696, 8.649], [1.374, 2.175, 10.323], [5.999, 9.738, 9.057], [0.973, 7.228, 7.16], [7.124, 4.453, 0.783], [9.058, 5.457, 9.352], [4.406, 3.564, 0.235], [5.174, 6.75, 1.75], [8.877, 5.057, 6.601], [6.144, 3.367, 6.22], [2.169, 1.69, 7.082], [0.931, 10.285, 8.973], [6.828, 6.238, 4.951]]}}, "run_times": ["r²SCAN response to a field in our DFT code, 4 runs (100 to 102 atoms): 31 to 37 s each on one H100."]}